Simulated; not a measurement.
{"formula": "C6H18Cl4CoN2", "space_group": "P-1", "property": "relaxed structure and formation energy", "method": {"name": "r²SCAN+rVV10", "program": "dft", "known_error": "On molecular and organic crystals with hydrogen in our tests, none with a Hubbard U, it put 14 formation energies 0.1 eV per atom below their measured enthalpies, and made volumes 5% too small, on average. Its competing phases and elements may have used any of our builds. Put on one zero, their energies agreed within 0.13 meV per atom in nine of ten, but about one magnetic run in fifty ended in another state."}, "notes": ["The hull is built from a list of measured and predicted phases of these elements, in the same method. Most of those were relaxed by a learned potential and then loosely by DFT, which in a few left the potential's cell as it was.", "In our tests the cohesive energies of 22 transition metals missed by 0.4 eV per atom on average, and a compound carries its elements' errors in proportion.", "The formation energy leaves out zero-point energy, which matters with so much hydrogen, and in our tests those of compounds rich in N–H bonds lay 0.06 to 0.19 eV per atom below their measured enthalpies.", "The cohesive energy is relative to free atoms, and not to free molecules.", "An organic compound can lie far above the hull and still keep, since its bonds change only over high barriers.", "The groups are judged by their atoms' distances, and leave out bonds to metals.", "A label such as N1 counts that element's sites, in the structure's order.", "The formation energy is relative to N₂ molecules, H₂ molecules, ferromagnetic fcc Co (lower in r²SCAN+rVV10 than its usual form), graphite and Cl₂ molecules.", "Our list of phases has no other structure of this formula, so none was compared.", "Without a U, the gap in r²SCAN+rVV10 of a compound with moments on an open d shell can be several times too narrow.", "r²SCAN+rVV10 can choose the wrong magnetic order, or give one to a crystal that really has none."], "caution": "Some of these results are doubtful; see the notes after them.", "structure": {"cell": {"a": 7.214, "b": 9.714, "c": 9.579, "alpha": 77.96, "beta": 92.63, "gamma": 91.63}, "sites": [["N", "2i", 0.2271, 0.1222, 0.1005], ["N", "2i", 0.2903, 0.7773, 0.4917], ["H", "2i", 0.0376, 0.361, 0.4557], ["H", "2i", 0.0619, 0.528, 0.3456], ["H", "2i", 0.113, 0.1257, 0.1606], ["H", "2i", 0.1861, 0.7984, 0.4133], ["H", "2i", 0.1523, 0.3957, 0.0968], ["H", "2i", 0.2308, 0.5631, 0.721], ["H", "2i", 0.1773, 0.1282, -0.0029], ["H", "2i", 0.2449, 0.8018, 0.5844], ["H", "2i", 0.2323, 0.3796, 0.9301], ["H", "2i", 0.2728, 0.4245, 0.6355], ["H", "2i", 0.2905, 0.0265, 0.1352], ["H", "2i", 0.3996, 0.8439, 0.458], ["H", "2i", 0.3517, 0.6006, 0.4121], ["H", "2i", 0.3416, 0.601, 0.0053], ["H", "2i", 0.3982, 0.2334, 0.2212], ["H", "2i", 0.4902, 0.6252, 0.5621], ["H", "2i", 0.4601, 0.5028, 0.155], ["H", "2i", 0.483, 0.2195, 0.0545], ["Co", "2i", 0.234, 0.0656, 0.7067], ["C", "2i", 0.0166, 0.5319, 0.5659], ["C", "2i", 0.2201, 0.5318, 0.6176], ["C", "2i", 0.2769, 0.3807, 0.0408], ["C", "2i", 0.3483, 0.6275, 0.517], ["C", "2i", 0.3609, 0.2402, 0.1085], ["C", "2i", 0.4147, 0.5024, 0.044], ["Cl", "2i", -0.0001, 0.8208, 0.2185], ["Cl", "2i", 0.1777, 0.8333, 0.793], ["Cl", "2i", 0.262, 0.1118, 0.4688], ["Cl", "2i", 0.4969, 0.1412, 0.8042]], "relaxed_in": "r²SCAN+rVV10", "before_relaxation": {"source": "a measured one from the Crystallography Open Database", "space_group": "P-1", "cell": {"a": 7.28, "b": 9.948, "c": 9.957, "alpha": 75.68, "beta": 87.49, "gamma": 88.79}, "sites": [["N", "2i", 0.2221, 0.1319, 0.0867], ["N", "2i", 0.2522, 0.7806, 0.4833], ["H", "2i", 0.0514, 0.3787, 0.4541], ["H", "2i", 0.0693, 0.5333, 0.3592], ["H", "2i", 0.12, 0.139, 0.136], ["H", "2i", 0.157, 0.79, 0.427], ["H", "2i", 0.1624, 0.3976, 0.092], ["H", "2i", 0.1921, 0.5626, 0.7026], ["H", "2i", 0.198, 0.137, 0.002], ["H", "2i", 0.22, 0.802, 0.561], ["H", "2i", 0.247, 0.3949, 0.9415], ["H", "2i", 0.2562, 0.441, 0.6316], ["H", "2i", 0.27, 0.045, 0.115], ["H", "2i", 0.336, 0.836, 0.434], ["H", "2i", 0.3415, 0.6057, 0.4246], ["H", "2i", 0.3508, 0.5896, 0.0217], ["H", "2i", 0.3817, 0.2305, 0.1963], ["H", "2i", 0.4498, 0.6322, 0.5522], ["H", "2i", 0.4515, 0.483, 0.1442], ["H", "2i", 0.4706, 0.2293, 0.0466], ["Co", "2i", 0.2392, 0.0592, 0.7064], ["C", "2i", 0.0048, 0.5274, 0.5647], ["C", "2i", 0.2001, 0.535, 0.6135], ["C", "2i", 0.2774, 0.385, 0.0395], ["C", "2i", 0.3269, 0.6351, 0.5126], ["C", "2i", 0.3541, 0.2413, 0.0977], ["C", "2i", 0.4138, 0.4982, 0.0472], ["Cl", "2i", 0.0005, 0.829, 0.2099], ["Cl", "2i", 0.1879, 0.8265, 0.7892], ["Cl", "2i", 0.2627, 0.1175, 0.4722], ["Cl", "2i", 0.4932, 0.1264, 0.7967]]}}, "values": {"formation_energy_eV_per_atom": -0.432, "energy_above_hull_meV_per_atom": 49, "cohesive_energy_eV_per_atom": 3.92, "band_gap_eV": 2.21, "gap_is_direct": true, "least_direct_gap_eV": 2.21, "density_g_per_cm3": 1.62, "volume_Å3_per_atom": 10.58, "magnetic_order": "ferromagnetic", "kind_of_order_is_decided_in_this_method": false, "net_moment_μB_per_formula_unit": 3.0, "covalent_groups_of_non_metals_per_formula_unit": {"C6H18N2": 1}, "dimensions_of_bonding": 0, "is_polar": false, "nearest_neighbours_Å": {"N–H": 1.03, "H–C": 1.09, "H–Cl": 2.16, "Co–Cl": 2.25}, "neighbours": {"N1 and N2": "3 H at 1.03 Å and 1 C at 1.49 Å", "H1, H2, H5, H6, H9, H10, H13, H14, H15, H16, H17 and H18": "1 C at 1.09 to 1.10 Å", "H3, H4, H8 and H11": "1 N at 1.03 Å, facing 1 Cl at 2.16 to 2.24 Å (N–H···Cl 158 to 172°)", "H7": "1 N at 1.03 Å, facing 1 Cl at 2.35 Å (N–H···Cl 164°)", "H12": "1 N at 1.03 Å, facing 1 Cl at 2.56 Å (N–H···Cl 140°)", "Co": "4 Cl (2 at 2.25, 1 at 2.26 and 1 at 2.27 Å) [CoCl₄ tetrahedron, angles 106 to 114°]", "C1, C2, C3 and C6": "2 H at 1.09 to 1.10 Å (106 to 107° apart) and 2 C at 1.51 to 1.53 Å (C–C–C 112 to 115°)", "C4 and C5": "2 H at 1.09 Å (108 to 109° apart), 1 N at 1.49 Å and 1 C at 1.51 to 1.52 Å (N–C–C 111°)", "Cl1, Cl2 and Cl4": "1 H at 2.16 to 2.24 Å (bonded to another atom) and 1 Co at 2.25 to 2.27 Å", "Cl3": "1 Co at 2.25 Å"}, "lowest_mixture_of_other_formulas": [{"formula": "CH4", "space_group": "I-43m", "share_of_atoms": 0.403, "formation_energy_eV_per_atom": -0.258, "structure_is_from": "the Materials Project"}, {"formula": "NH4Cl", "space_group": "P-43m", "share_of_atoms": 0.387, "formation_energy_eV_per_atom": -0.706, "structure_is_from": "the Materials Project"}, {"formula": "C", "share_of_atoms": 0.113}, {"formula": "CoCl2", "space_group": "R-3m", "share_of_atoms": 0.097, "formation_energy_eV_per_atom": -1.074, "structure_is_from": "the Materials Project"}], "energy_above_that_mixture_meV_per_atom": 49}, "measured": ["Measured at 183 K: a = 7.280 Å, b = 9.948 Å, c = 9.957 Å, α = 75.68°, β = 87.49° and γ = 88.79° (Mahmoudkhani and Langer, Acta Crystallographica E, 2002; COD 2201355). The relaxed volume is 6.1% smaller. In the measured cell, the relaxed fractional coordinates put every atom but H within 0.30 Å of its measured place, and every H within 0.55 Å. A measured place of H is often rough, above all where it was found with X-rays, which hardly see H and put it too near the atom that it is bonded to.", "Measured: volume 11.26 Å³/atom (183 K, diffraction)."], "notes_on_the_results": {"notes": ["DFT reaches this structure both by itself and after a learned potential has taken the relaxation's first steps. No distortion of lower symmetry was looked for, except any that an order of spins or orbitals brings, so the crystal may be unstable against one.", "Another state ties with parallel spins, which are shown by convention.", "The lowest orders that were compared lie within 1 meV per magnetic atom of each other, so in this method the crystal would order only below about 10 K, if at all, unless other pairs of spins couple more strongly.", "Its volume ends 6% smaller than in the measured structure from which it began. The calculation leaves out thermal and zero-point expansion.", "The strongest bonds, judged by their lengths, form separate C₆H₁₈N₂ and CoCl₄ groups, and the shortest contact between those is H–Cl at 2.16 Å. Between atoms other than H it is N–Cl at 3.19 Å.", "The magnetic order is undecided, since the lowest states are too close to rank with confidence.", "The band gap is direct, at the zone-boundary point k = (0.5, 0, 0). Both edges of the gap belong to the minority spin. The conduction bands are as low at the zone-boundary point k = (0.5, −0.5, 0), to within 0.01 eV. Here k is in the reciprocal axes of the conventional cell."]}, "run_times": {"relaxation_and_ground_state": ["The learned potential PET-OMat, first guess at the structure, which DFT may not use (62 atoms): 28 s on 4 vCPUs (AMD EPYC).", "r²SCAN+rVV10 single point, 30 runs: from 8 s (62 atoms, 12 k-points, light settings) to 38 s (62 atoms, 36 k-points, spin-polarised, light settings) on 16 vCPUs, summing to 8.1 min.", "r²SCAN+rVV10 relaxation, 8 runs (spin-polarised): from 13 s (62 atoms, 12 k-points, 2 steps) to 1.7 min (124 atoms, 32 k-points, 2 steps) on 16 vCPUs (AMD EPYC), summing to 6.8 min.", "r²SCAN+rVV10 single point with band energies, 2 runs (62 atoms, 64 k-points, spin-polarised): 59 s (bands at 38 k-points) and 87 s (bands at 94 k-points) on 16 vCPUs (AMD EPYC).", "Together these used 4.6 vCPU-hours."]}}